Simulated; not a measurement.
{"formula": "ZnS2O6Cl2", "space_group": "P-3", "property": "one free layer's structure and bands, and the energy to peel it off the crystal", "method": {"name": "r²SCAN+rVV10, with HSE06 for the gap that is marked so", "program": "dft", "known_error": "In our tests its exfoliation energies lay within the wide scatter of measurements for three crystals and 35% under the one measurement for a fourth, the gaps of 11 monolayers were on average a fifth narrower than tunnelling spectra give on a substrate (which itself narrows them), and the ionisation energies of three dichalcogenides were within 0.15 eV of the usual values on a substrate, so that with the narrow gaps their affinities came out 0.4 to 0.6 eV too large, while wide-gap BN's ionisation energy was 1.5 eV too small. Those tests were all without HSE06."}, "notes": ["The layer's values leave out spin–orbit coupling.", "The shortest contact between the crystal's layers is Cl–Cl.", "The layer was relaxed with about 14 Å of vacuum between its images, keeping its symmetry, and wasn't tested for distortions or unstable vibrations. Its cell is converged to about 0.3% by its stress, with any steps made between relaxations in fixed cells.", "The space group and the ground state are the bulk crystal's, as are the sizes of the errors in the later notes, though their warnings about the method hold for the layer too.", "The remaining notes are on the crystal's structure and ground state.", "The gap in r²SCAN+rVV10 is typically 20 to 30% too narrow, by our tests."], "caution": "Some of these results are doubtful; see the notes after them.", "structure": {"free_layer": {"layer_group_in_its_standard_setting": "p-3", "cell": {"a": 4.89, "b": 4.89, "gamma": 120.0}, "columns": ["element", "x", "y", "height_Å"], "atoms": [["Zn", 0.0, 0.0, 0.0], ["S", 0.3333, 0.6667, -1.587], ["S", 0.6667, 0.3333, 1.587], ["Cl", 0.3333, 0.6667, -3.613], ["Cl", 0.6667, 0.3333, 3.613], ["O", 0.0597, 0.3668, -1.222], ["O", 0.3071, 0.9403, -1.222], ["O", 0.6332, 0.6929, -1.222], ["O", 0.3668, 0.3071, 1.222], ["O", 0.6929, 0.0597, 1.222], ["O", 0.9403, 0.6332, 1.222]], "relaxed_in": "r²SCAN+rVV10"}, "bulk_crystal": {"cell": {"a": 4.882, "c": 9.57}, "sites": [["Zn", "1a", 0, 0, 0], ["S", "2d", "1/3", "2/3", 0.166], ["Cl", "2d", "1/3", "2/3", 0.3777], ["O", "6g", 0.0586, 0.3668, 0.1278]], "relaxed_in": "r²SCAN+rVV10", "starting_structure": "a guess, made by putting other elements into another crystal's structure, and relaxing or resizing it with learned potentials"}}, "values": {"exfoliation_energy_meV_per_Å2": 7.1, "exfoliation_energy_meV_per_atom": 13, "layer_band_gap_eV": 4.87, "layer_gap_is_direct": false, "layer_least_direct_gap_eV": 5.13, "layer_valence_top_at": "M", "layer_conduction_bottom_at": "Γ", "layer_band_gap_hse06_eV": 6.2, "layer_ionisation_energy_eV": 7.84, "layer_electron_affinity_eV": 2.97, "layer_magnetic_order": "none", "layer_thickness_between_outermost_nuclei_Å": 7.23, "layer_strain_when_freed_percent": 0.2, "layer_spacing_in_the_crystal_Å": 9.57, "shortest_contact_between_layers_Å": 3.66}, "ground_state": {"method": "r²SCAN+rVV10", "program": "dft", "energy_above_hull_meV_per_atom": 0, "magnetic_order": "none"}, "notes_on_the_results": {"notes": ["Where the edges lie is less sure than the gap, since other valleys may come close.", "In HSE06, by the DFT code, at the same positions and without spin–orbit coupling, the layer's gap is 6.20 eV, indirect by 0.13 eV. The crystal's gap in HSE06 is 6.14 eV."]}, "run_times": {"this_property": ["r²SCAN+rVV10 single point, 6 runs (11 atoms): from 4 s (75 k-points) to 8 s (25 k-points, cell with vacuum) on 4 vCPUs (AMD EPYC), summing to 37 s.", "r²SCAN+rVV10 relaxation in a fixed cell, 3 runs (11 atoms, 25 k-points, cell with vacuum): from 7 s to 8 s (both of those: 6 steps) on 16 vCPUs (AMD EPYC), summing to 23 s.", "r²SCAN+rVV10 single point with band energies, 2 runs (11 atoms, 25 k-points, cell with vacuum): 7 s (bands at 43 k-points) and 11 s (bands at 51 k-points) on 16 vCPUs (AMD EPYC).", "HSE06 single point with band energies, 2 runs (11 atoms, bands at 1 k-point): 13 s (16 k-points, cell with vacuum) and 13 s (32 k-points) on 16 vCPUs (AMD EPYC).", "Together these used 20 vCPU-minutes."]}}